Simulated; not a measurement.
{"formula": "HfNiAl", "space_group": "P-62m", "property": "vacancy", "of": {"defect": "Al vacancy", "ends_as": "Ni on Al's site beside a vacancy of Ni", "charge": 0}, "method": {"name": "r²SCAN supercell, relaxed in a fixed cell", "program": "dft", "known_error": "In 25 pure metals the vacancy's energy was 0.3 eV from the measured one on average and up to 1.1 eV off; no alloy or metallic compound was checked, and of magnetic compounds only two oxides, whose O vacancies were 0.3 and 0.9 eV too high."}, "notes": ["It is in a supercell of 54 atoms that repeats every 9.7 Å.", "In the compound the chemical potential of Al is at most its element's, and wherever it is lower, the vacancy costs less by as much.", "The values leave out spin–orbit coupling."], "values": {"formation_energy_with_its_atom_put_in_its_element_eV": 2.32, "the_same_with_no_atom_moved_eV": 3.37, "element_as": "fcc Al (space group Fm-3m)", "change_of_net_moment_muB": 0.0}, "structure": {"cell": {"a": 6.837, "c": 3.43}, "sites": [["Hf", "3f", 0.4084, 0, 0], ["Ni", "1a", 0, 0, 0], ["Ni", "2d", "1/3", "2/3", 0.5], ["Al", "3g", 0.7504, 0, 0.5]], "relaxed_in": "r²SCAN", "starting_structure": "a calculated one from the Materials Project"}, "ground_state": {"method": "r²SCAN", "program": "dft", "energy_above_hull_meV_per_atom": 0, "magnetic_order": "none"}, "notes_on_the_results": {"notes": ["Relaxing moves the nearest atoms: 4 Ni by between 2.06 Å inwards and 0.08 Å outwards; 2 Hf by 0.10 to 0.21 Å inwards. One Ni atom moves into the empty site and leaves its own, so the defect is an antisite beside a vacancy of Ni. The distances that shorten by 0.4 Å or more, to under 3.6 Å, are 1 Hf–Ni from 4.04 to 2.66 Å, 1 Hf–Ni from 5.30 to 2.96 Å, 2 Hf–Ni from 4.42 to 3.06 Å, 1 Ni–Ni from 3.43 to 2.59 Å, 2 Ni–Ni from 4.30 to 2.76 Å and 1 Ni–Ni from 3.43 to 3.02 Å.", "A learned potential (PET-OMat) gave DFT its first guess. It also pushed the atoms around this vacancy to look for other minima, and the lowest that it reached in that way led DFT to the form that counts. Such a search can miss a still lower one. Also relaxed: the same site from its first guess, 0.73 eV higher (its largest move is Ni's 0.25 Å). That comparison is only on the relaxation's coarser k-points."]}, "run_times": {"this_property": ["The learned potential PET-OMat, relaxations of a supercell with a vacancy (53 atoms, 1 defect position): 29 s on 16 vCPUs (AMD EPYC).", "r²SCAN relaxation in a fixed cell, 3 runs (3×3×3 k-mesh, 5 steps): from 72 s to 1.7 min (both of those: 53 atoms) on 16 vCPUs (Intel Xeon), summing to 4.5 min.", "r²SCAN single point, 7 runs: from 50 s (9 atoms, 1,050 k-points) to 3.4 min (53 atoms, 175 k-points) on 16 vCPUs (Intel Xeon), summing to 15 min.", "r²SCAN single point (9 atoms, 162 k-points): 19 s on 4 vCPUs (Intel Xeon).", "Together these used 5.3 vCPU-hours.", "Its runs, timed or not, include those on the perfect crystal, but not any shared ones behind its element's energy."]}}